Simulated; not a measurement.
{"formula": "Na2UN3", "space_group": "C2/m", "property": "band gap", "method": {"name": "HSE06, without phonons or spin–orbit coupling, but for the values that name the coupling", "program": "dft", "known_error": "In our three tests on gaps that end in an empty f level, HSE06 without spin–orbit coupling lay 0 to 1.1 eV above the measured optical gap."}, "notes": ["The change that spin–orbit coupling makes to the gap is from HSE06 made self-consistent with it.", "Coordinates of k are in the reciprocal axes of the conventional cell.", "The remaining notes are on the crystal's structure and ground state.", "In our tests against measurement, r²SCAN bound U₂N₃ too strongly, by 0.12 to 0.15 eV per atom, though it had UN's formation energy right.", "The ground state's two gaps alone don't show whether spin–orbit coupling has inverted the bands."], "values": {"band_gap_eV": 0.98, "gap_type": "indirect", "valence_top_at": "zone-boundary point k = (0, 0, 0.5)", "conduction_bottom_at": "Γ", "least_direct_gap_eV": 1.08, "least_direct_gap_at": "Γ", "band_gap_with_spin_orbit_eV": 0.78, "gap_type_with_spin_orbit": "direct, or nearly so", "least_direct_gap_with_spin_orbit_eV": 0.78}, "structure": {"cell": {"a": 5.761, "b": 10.72, "c": 5.88, "beta": 106.41}, "sites": [["Na", "2a", 0, 0, 0], ["Na", "2d", 0, 0.5, 0.5], ["Na", "4g", 0, 0.3405, 0], ["U", "4h", 0, 0.1595, 0.5], ["N", "4i", 0.1918, 0, 0.6927], ["N", "8j", 0.2098, 0.1823, 0.2975]], "relaxed_in": "r²SCAN", "starting_structure": "a calculated one from the Alexandria database"}, "ground_state": {"method": "r²SCAN", "program": "dft", "energy_above_hull_meV_per_atom": 63, "band_gap_eV": 0.38, "band_gap_with_spin_orbit_eV": 0.25, "magnetic_order": "none"}, "run_times": {"this_property": ["HSE06 single point with band energies, 2 runs (12 atoms): 30 s (4×4×4 k-mesh, bands at 2 k-points) and 2.6 min (5×5×5 k-mesh, bands at 7 k-points) on 16 vCPUs.", "HSE06 single point, 2 runs (12 atoms): 29 s (4×4×4 k-mesh) and 81 s (5×5×5 k-mesh) on 16 vCPUs.", "HSE06+SOC single point (12 atoms, 4×4×4 k-mesh): 4.1 min on 16 vCPUs (AMD EPYC).", "HSE06+SOC single point with band energies (12 atoms, 4×4×4 k-mesh, bands at 5 k-points): 5.5 min on 16 vCPUs (AMD EPYC).", "Together these used 3.9 vCPU-hours."]}}